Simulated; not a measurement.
{"material": "amorphous Cu₇₂Nb₂₈", "family": "amorphous metals", "design": {"base": "Cu", "second": "Nb", "second_percent": 28, "third": null, "third_percent": 0, "fourth": null, "fourth_percent": 0}, "nominal_atomic_percent": {"Cu": 72.0, "Nb": 28.0}, "method": "One cell of this glass, which learned potentials quenched from the melt and DFT then relaxed. One cell's values scatter about the glass's. So fast a quench leaves more disorder than a real glass has, and the composition may really crystallise or unmix. VASP then calculated the cells in r²SCAN at one k-point, without spin. A cell counts as relaxed if no force is over 0.15 eV/Å. A learned potential proposes how the ions follow a strain, and directions in which it slides are pinned. That can leave one cell's modulus a fifth too high. The moduli are Voigt's averages, an upper bound. Neighbours are counted within the mean of their solid-angle shells, and their means are over the atoms. The mean bond length averages each kind of bond's median. The formation energy is from the elements' crystals and molecules, whose runs had their own cutoff and k-meshes, with no correction.", "check_against_measurements": {"summary": "Against measurements on amorphous metals, this method's mean error, and its root-mean-square error in a change, were: density 3% high and 9% (31 cases); Young's modulus 9% low and 17% (58 cases, and 2 with no value). Over amorphous materials of all sorts, they were 1% high and 2% for 50 bond lengths, and 1% high and 13% for 53 coordination numbers. No formation energy or thermal conductivity was compared. Magnetisations were compared almost only for alloys rich in Fe, Co and Ni. The spins start parallel, so a dilute alloy can keep a moment here and really be no ferromagnet, as Co₄₅Y₅₅ did, with 0.12 T.", "properties": {"density": {"bar": "missed, with an error in a change of 9%, against a bar of 5.5% and 80% for predicting no change", "least_change_taken_as_resolved": "10%"}, "Young's modulus": {"bar": "missed, with an error in a change of 17% (20% among films), against a bar of 11% and 81% for predicting no change", "least_change_taken_as_resolved": "22%"}}}, "caution": "Some of these results are doubtful; see the notes after them.", "atoms_in_the_cell": {"Cu": 72, "Nb": 28}, "density_g_per_cm3": 8.756, "mean_coordination": 12.22, "mean_bond_length_angstrom": 2.674, "formation_energy_ev_per_atom": 0.144, "failures": ["It gave no elastic constants. They came out unstable, which this method's noise can cause."], "structure_from_the_learned_potential": {"cubic_cell_side_angstrom": 11.071, "positions_angstrom": {"Cu": [[3.912, 5.449, 5.201], [6.738, 3.453, 7.214], [1.426, 10.627, 4.762], [2.828, 10.405, 6.834], [2.228, 3.32, 8.391], [2.614, 10.931, 9.394], [2.872, 0.92, 3.444], [1.964, 4.057, 6.097], [7.481, 1.739, 10.129], [2.388, 8.384, 8.521], [9.856, 5.292, 3.376], [7.631, 4.12, 10.572], [9.705, 4.669, 0.877], [0.814, 4.942, 1.986], [5.379, 2.828, 9.068], [7.596, 10.305, 9.848], [3.211, 2.257, 10.534], [8.78, 3.989, 8.401], [9.706, 2.888, 10.346], [6.322, 2.85, 2.859], [8.42, 4.843, 6.159], [0.415, 9.365, 0.939], [2.676, 7.531, 4.392], [7.589, 4.839, 1.951], [2.845, 6.092, 0.343], [1.919, 6.413, 6.639], [10.1, 5.764, 9.87], [6.919, 7.098, 2.102], [7.693, 7.819, 5.82], [3.878, 4.473, 9.947], [4.488, 10.258, 1.96], [4.631, 0.763, 5.99], [0.837, 7.356, 10.593], [10.908, 2.777, 8.06], [7.564, 5.876, 4.174], [0.993, 5.832, 4.373], [8.47, 3.427, 4.123], [9.62, 9.663, 2.479], [10.514, 2.778, 2.165], [6.217, 6.02, 6.638], [0.03, 5.089, 7.728], [8.142, 9.002, 0.876], [3.682, 3.999, 1.297], [8.246, 2.627, 1.326], [11.026, 7.436, 8.318], [5.742, 3.027, 0.395], [0.301, 8.362, 3.672], [2.272, 9.497, 2.689], [5.564, 7.262, 4.452], [3.701, 1.438, 8.081], [2.484, 0.204, 0.844], [3.979, 5.177, 7.613], [2.41, 1.716, 5.759], [5.465, 0.687, 3.66], [2.027, 5.936, 8.997], [8.923, 7.685, 3.594], [9.401, 8.366, 9.986], [10.628, 4.19, 5.54], [5.488, 5.575, 0.503], [9.454, 0.828, 8.889], [1.841, 2.473, 1.594], [4.043, 3.099, 3.933], [4.391, 3.142, 6.455], [6.311, 5.179, 8.905], [6.06, 4.254, 4.993], [2.942, 5.405, 2.998], [1.569, 3.375, 3.791], [1.576, 7.266, 1.974], [4.295, 1.695, 1.717], [8.67, 6.469, 7.989], [6.611, 1.994, 5.259], [5.353, 5.156, 2.922]], "Nb": [[4.304, 7.563, 2.168], [10.125, 6.949, 5.764], [5.77, 8.783, 0.104], [10.033, 7.147, 1.366], [8.915, 1.651, 6.417], [4.768, 9.821, 8.398], [9.713, 10.015, 5.006], [4.286, 7.863, 6.651], [9.48, 0.318, 0.451], [6.823, 8.164, 8.343], [6.77, 0.43, 1.329], [9.215, 9.599, 7.559], [3.006, 8.88, 0.032], [0.472, 0.404, 7.225], [10.822, 1.737, 4.769], [7.678, 6.632, 10.717], [8.426, 0.881, 3.392], [1.055, 4.11, 10.629], [6.845, 9.352, 3.31], [4.571, 7.007, 9.487], [6.775, 0.741, 7.816], [0.712, 1.396, 10.354], [0.372, 0.374, 2.535], [0.891, 8.773, 6.343], [0.333, 9.911, 9.414], [6.803, 10.29, 5.748], [4.088, 9.72, 4.556], [5.025, 0.373, 10.437]]}}, "structure_relaxed_by_dft": {"cubic_cell_side_angstrom": 11.082, "positions_angstrom": {"Cu": [[3.492, 5.145, 5.039], [6.025, 3.404, 7.18], [1.306, 10.376, 4.749], [2.679, 10.298, 6.958], [1.789, 3.477, 8.857], [2.725, 0.198, 9.274], [2.828, 0.816, 3.325], [1.749, 3.683, 6.438], [7.601, 1.735, 10.386], [2.485, 8.356, 8.461], [9.685, 5.459, 3.586], [7.833, 4.286, 10.647], [9.861, 4.727, 0.941], [0.648, 5.318, 2.556], [5.656, 2.871, 9.462], [7.551, 10.31, 9.938], [3.243, 2.357, 10.58], [8.179, 3.243, 8.418], [9.829, 3.031, 10.342], [6.458, 2.738, 2.993], [8.047, 4.287, 6.11], [0.565, 9.57, 0.64], [2.649, 7.465, 4.362], [7.753, 4.738, 2.051], [3.334, 6.391, 0.13], [2.478, 6.497, 6.759], [10.467, 5.364, 9.744], [7.056, 6.996, 1.943], [7.312, 7.928, 5.647], [3.962, 4.502, 9.788], [4.381, 10.324, 1.927], [4.663, 0.59, 6.317], [0.785, 7.478, 10.339], [10.658, 3.12, 7.949], [7.461, 5.921, 4.252], [0.928, 5.774, 5.016], [8.63, 3.243, 3.999], [10.117, 9.59, 2.504], [10.674, 3.12, 2.477], [6.233, 5.963, 6.649], [0.226, 5.517, 7.455], [8.141, 9.121, 1.26], [3.9, 4.104, 1.063], [8.541, 2.523, 1.458], [10.165, 7.519, 8.513], [6.083, 3.164, 0.709], [0.26, 7.829, 3.74], [2.059, 9.438, 2.612], [5.235, 6.821, 4.41], [3.756, 2.066, 8.082], [2.505, 0.331, 0.817], [4.011, 4.722, 7.437], [2.426, 1.349, 5.628], [5.378, 0.667, 3.78], [2.069, 5.931, 9.04], [8.784, 7.85, 3.533], [9.598, 8.962, 10.396], [10.397, 4.085, 5.639], [5.767, 5.735, 0.212], [9.493, 1.038, 8.902], [2.005, 2.663, 1.775], [4.001, 3.225, 3.434], [4.126, 2.902, 5.789], [6.426, 5.121, 8.914], [5.837, 4.304, 4.856], [2.963, 5.47, 2.737], [1.64, 3.512, 4.027], [1.656, 7.307, 1.575], [4.404, 1.708, 1.647], [8.69, 5.613, 8.045], [6.6, 2.014, 5.309], [5.453, 5.136, 2.626]], "Nb": [[4.331, 7.708, 2.184], [9.636, 6.92, 5.894], [5.822, 8.655, 0.084], [10.107, 7.196, 1.325], [8.913, 1.556, 6.297], [4.945, 9.88, 8.428], [9.805, 9.859, 5.063], [4.564, 8.115, 6.511], [9.579, 0.293, 0.383], [7.053, 7.971, 8.36], [6.768, 0.36, 1.458], [9.047, 9.822, 7.671], [3.096, 9.079, 10.935], [0.404, 0.538, 7.15], [10.934, 1.623, 4.739], [8.188, 6.87, 10.478], [8.437, 0.596, 3.373], [1.384, 4.61, 0.153], [6.432, 9.159, 3.377], [4.65, 6.971, 8.993], [6.859, 0.908, 7.948], [0.739, 1.537, 10.46], [0.33, 0.658, 2.376], [0.721, 8.462, 6.491], [0.436, 10.038, 9.09], [6.877, 10.403, 5.783], [3.894, 9.76, 4.567], [5.09, 0.401, 10.474]]}}, "notes_on_the_results": {"known_limit": "A later test found that the cells of amorphous Cu₇₂Nb₂₈ have partly unmixed. On average, Cu is 86% of the atoms in a cell's richer half and 56% in the other, where a random mix would give about 80% and 64%. The means over the cells may therefore depend on their size, and needn't be a uniform film's. This method's moduli of metallic glasses are probably too high for r²SCAN, because DFT's stresses are taken along the ions' moves that a learned potential proposes. "}, "run_times": ["melt and quench on the learned potential PET-MAD-S 1.6 (with VASP's single points, to correct its pressure), 6 runs (100 atoms): 7,883 to 8,286 s each on 4 vCPUs (AMD EPYC).", "r²SCAN relaxation in VASP, 6 runs (100 atoms): 2,568 to 10,399 s each on 16 vCPUs (AMD EPYC, Intel Xeon).", "r²SCAN elastic constants in VASP, 5 runs (100 atoms): 1,663 to 2,905 s each on 16 vCPUs (AMD EPYC, Intel Xeon).", "r²SCAN elastic constants in VASP, with no result: 2,488 s on 16 vCPUs (AMD EPYC)."]}